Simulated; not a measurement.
{"formula": "SrRh3Ga2", "space_group": "P6/mmm", "property": "relaxed structure and formation energy", "method": {"name": "r²SCAN", "program": "dft", "known_error": "On alloys and other crystals with few anions or none in our tests, it missed measured formation enthalpies by 0.05 eV per atom and volumes by 1.5% on average. Its competing phases and elements may have used any of our builds. Put on one zero, their energies agreed within 0.13 meV per atom in nine of ten, but about one magnetic run in fifty ended in another state."}, "notes": ["A learned potential took the relaxation's first steps, and DFT finished it. No distortion of lower symmetry was looked for, except any that an order of spins or orbitals brings, so the crystal may be unstable against one.", "The hull is built from a list of measured and predicted phases of these elements, in the same method. Most of those were relaxed by a learned potential and then loosely by DFT, which in a few left the potential's cell as it was.", "In our tests the cohesive energies of 22 transition metals missed by 0.4 eV per atom on average, and a compound carries its elements' errors in proportion.", "The states at the Fermi level are averaged over about 0.1 eV.", "The formation energy is relative to fcc Sr (ferromagnetic in r²SCAN, unlike the real metal; the moments lower that metal by about 8 meV per Sr atom), fcc Rh and α-Ga.", "Our list of phases has no other structure of this formula, so none was compared."], "values": {"formation_energy_eV_per_atom": -0.7, "energy_above_hull_meV_per_atom": 0, "cohesive_energy_eV_per_atom": 4.67, "band_gap_eV": 0.0, "states_at_fermi_level_per_eV_per_atom": 0.44, "unenhanced_sommerfeld_coefficient_mJ_per_K2_per_mol_of_atoms": 1.03, "density_g_per_cm3": 8.4, "volume_Å3_per_atom": 17.65, "magnetic_order": "none", "dimensions_of_bonding": 3, "is_polar": false, "nearest_neighbours_Å": {"Rh–Ga": 2.5, "Sr–Ga": 3.28}, "neighbours": {"Sr": "6 Ga at 3.28 Å, 12 Rh at 3.41 Å and 2 Sr at 3.78 Å", "Rh": "4 Ga at 2.50 Å, 4 Rh at 2.84 Å and 4 Sr at 3.41 Å", "Ga": "6 Rh at 2.50 Å, 3 Sr at 3.28 Å and 3 Ga at 3.28 Å"}, "lowest_mixture_of_other_formulas": [{"formula": "Sr5Rh12Ga7", "space_group": "R-3m", "share_of_atoms": 0.8, "formation_energy_eV_per_atom": -0.654, "structure_is_by_analogy": true}, {"formula": "RhGa", "space_group": "Pm-3m", "share_of_atoms": 0.2, "formation_energy_eV_per_atom": -0.727, "structure_is_from": "the Materials Project"}], "energy_above_that_mixture_meV_per_atom": -32}, "structure": {"cell": {"a": 5.689, "c": 3.779}, "sites": [["Sr", "1a", 0, 0, 0], ["Rh", "3g", 0.5, 0, 0.5], ["Ga", "2c", "1/3", "2/3", 0]], "relaxed_in": "r²SCAN", "before_relaxation": {"source": "a calculated one from the Open Quantum Materials Database", "space_group": "P6/mmm", "cell": {"a": 5.751, "c": 3.813}, "sites": [["Sr", "1a", 0, 0, 0], ["Rh", "3g", 0.5, 0, 0.5], ["Ga", "2c", "1/3", "2/3", 0]]}}, "notes_on_the_results": {"notes": ["The relaxed crystal is itself among the listed phases, one from OQMD.", "No lower state came from starting with parallel spins."]}, "run_times": {"relaxation_and_ground_state": ["The learned potential PET-MAD, first guess at the structure, which DFT may not use (6 atoms): 12 s on 4 vCPUs (AMD EPYC).", "r²SCAN single point, 5 runs (6 atoms): from 7 s (96 k-points, spin-polarised) to 13 s (1,053 k-points) on 4 vCPUs (AMD EPYC), summing to 47 s.", "r²SCAN relaxation (6 atoms, 490 k-points, 4 steps): 14 s on 4 vCPUs (AMD EPYC).", "r²SCAN relaxation (6 atoms, 1,053 k-points, 4 steps): 8 s on 16 vCPUs (AMD EPYC).", "r²SCAN single point with band energies (6 atoms, 539 k-points, bands at 185 k-points): 13 s on 4 vCPUs (AMD EPYC).", "Together these used 7.9 vCPU-minutes."]}}